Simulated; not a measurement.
{"formula": "CaLa4N4", "space_group": "I4/m", "property": "magnetic ground state among collinear orders", "method": {"name": "r²SCAN", "program": "dft", "known_error": "On metals with no moment on V to Ni or in an f shell in our tests, it told rightly whether a magnet has a net moment or is an antiferromagnet in 4 of 7, gave moments to 7 of 18 that have no magnetic order, and made weak magnets' moments several times too large. Its competing phases and elements may have used any of our builds. Put on one zero, their energies agreed within 0.13 meV per atom in nine of ten, but about one magnetic run in fifty ended in another state."}, "notes": ["The moments are spins alone, and a site's is that within a sphere whose radius is about 0.4 of its atom's shortest bond.", "r²SCAN can give a metal moments that are too large, or that the real one lacks, and can choose the wrong order."], "caution": "Some of these results are doubtful; see the notes after them.", "values": {"magnetic_order": "ferromagnetic", "kind_of_order_is_decided_in_this_method": false, "net_moment_μB_per_formula_unit": 1.01, "magnetisation_T": 0.064, "site_moments_μB": {"Ca": 0.05}, "spin_polarisation_at_fermi_level_percent": -4, "list_of_orders": [{"order": "parallel spins", "energy_meV_per_magnetic_atom": 0}, {"order": "no moments", "energy_meV_per_magnetic_atom": 48}]}, "structure": {"cell": {"a": 8.291, "c": 5.327}, "sites": [["Ca", "2a", 0, 0, 0], ["La", "8h", 0.184, 0.385, 0], ["N", "8h", 0.0947, 0.7019, 0]], "relaxed_in": "r²SCAN", "starting_structure": "a calculated one from the Alexandria database"}, "ground_state": {"method": "r²SCAN", "program": "dft", "energy_above_hull_meV_per_atom": 33}, "notes_on_the_results": {"notes": ["By their coarse meshes of k-points, the list's energies can be several meV off.", "The polarisation is averaged over about 0.1 eV, and is negative since it favours the minority spin.", "The magnetic order is undecided, since a rougher run with opposed spins, which are slight within the atomic spheres, ended near or below parallel spins and wasn't followed up. The values are for the lowest of the other states. The pairs that N bridges at over 140° are La–N–La at 5.00 Å (176°) and 5.33 Å (170°).", "No state is clearly lower than this one, of those found from five collinear starts. The list's distances and energies, per La, are from rougher runs with fewer k-points, on the structure relaxed from parallel spins. With the two compared states relaxed and with the full k-points, the best other state lies 44 meV per La higher. Most of the moment lies outside the spheres of the atoms that count as magnetic, so these energies aren't couplings between those atoms' spins. One rougher run, whose opposed spins are slight within the atomic spheres, ended 0.7 meV per La below parallel spins, and isn't counted among the other states. So parallel spins may lead by less or not at all."]}}